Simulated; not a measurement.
{"formula": "K3Ba2UO6", "space_group": "C2/m", "property": "magnetic ground state among collinear orders", "method": {"name": "r²SCAN+U (U = 1 eV on uranium)", "program": "our DFT code", "known_error": "On oxides and halides of Ce and uranium we have tested it on only two measured magnets, which are too few to give its error."}, "notes": ["The moments are spins alone, and a site's is that within a sphere whose radius is about 0.4 of its atom's shortest bond.", "The values with spin–orbit coupling rest on a further run, with no atom moved and the spins started along c. All the others leave it out. A small change in an actinide's spin doesn't show that the coupling matters little.", "The moments on uranium are the spins alone, without the orbital moment, which opposes the spin and is usually as large or larger. The real moments on uranium, and their order, may be quite different, or they may vanish.", "In our tests on UO₂, CeO₂ and CeF₃, the gap in r²SCAN+U was about 1 to 3 eV too narrow (against the measured gaps in Chen and Kaltsoyannis, J. Phys. Chem. C 126, 11426, 2022; Lukens et al., Chemical Science, 2023; and Itoh et al., Journal of Luminescence, 2009).", "With spin–orbit coupling a gap in r²SCAN+U is usually too narrow, so it needn't be nearer the real one than the gap without."], "caution": "Some of these results are doubtful; see the notes after them.", "structure": {"cell": {"a": 6.572, "b": 11.421, "c": 6.562, "beta": 109.73}, "sites": [["K", "2a", 0, 0, 0], ["K", "4g", 0, 0.3416, 0], ["Ba", "4h", 0, 0.1673, 0.5], ["U", "2d", 0, 0.5, 0.5], ["O", "4i", 0.287, 0, 0.6932], ["O", "8j", 0.2039, 0.362, 0.6985]], "relaxed_in": "r²SCAN+U (U = 1 eV on uranium)", "starting_structure": "a calculated one from the Alexandria database"}, "values": {"magnetic_order": "ferromagnetic", "kind_of_order_is_decided_in_this_method": false, "net_moment_μB_per_formula_unit": 1.0, "magnetisation_T": 0.05, "site_moments_μB": {"U": 0.91}, "with_spin_orbit": {"sizes_of_spin_moments_μB": {"U": 0.84}, "net_spin_moment_μB_per_formula_unit": 0.94}, "without_it_on_the_same_k_points": {"sizes_of_spin_moments_μB": {"U": 0.91}, "net_spin_moment_μB_per_formula_unit": 1.0}, "list_of_orders": [{"order": "spins opposed in half of the U–U pairs at 6.57 Å and none at 6.59 Å", "energy_meV_per_magnetic_atom": 0.0}, {"order": "parallel spins", "energy_meV_per_magnetic_atom": 0}, {"order": "spins opposed in half of the U–U pairs at 6.57 Å and all at 6.59 Å", "energy_meV_per_magnetic_atom": 0.0}, {"order": "spins opposed in half of the U–U pairs at 6.57 Å and half at 6.59 Å", "energy_meV_per_magnetic_atom": 0.1}, {"order": "spins opposed in all of the U–U pairs at 6.57 Å and half at 6.59 Å", "energy_meV_per_magnetic_atom": 0.1}]}, "ground_state": {"method": "r²SCAN+U", "program": "our DFT code", "energy_above_hull_meV_per_atom": 0}, "repeats": [{"of": "relaxation and ground state", "report": ["VASP relaxed K₃Ba₂UO₆ again in r²SCAN+U, from our DFT code's structure and magnetic order, with VASP's own PAW files. Our DFT code's values are in brackets.", "It has space group C2/m, with a = 6.576 Å (6.572 Å), b = 11.425 Å (11.421 Å), c = 6.562 Å (6.562 Å), β = 109.74° (109.73°), and no atom shifted by more than 0.003 Å within the cell.", "Formation energy: −2.713 eV per atom (−2.719).", "Volume: 19.33 Å³ per atom (19.32).", "Gap: 2.40 eV (2.44).", "Net moment: 1.00 μB per formula unit (1.00).", "Largest site moment: 0.93 μB (0.91).", "VASP's U acts within its atomic spheres, on other orbitals than our DFT code's, so the codes differ more than they would without a U. VASP's fitted energies for U and O were matched to our DFT code's results, so the formation energies agree partly by construction.", "The repeat ended in the magnetic order that it was started in.", "VASP can't search for the lowest filling of the f orbitals, so it was started from the one that our DFT code found, and kept that. Started from free atoms instead, it finds the same filling."], "run_times": {"this_calculation": ["The learned potential PET-OMat, finite-difference Hessian to precondition DFT's relaxation (12 atoms): 8 s on 4 vCPUs (AMD EPYC).", "VASP, r²SCAN+U relaxation (12 atoms, 192 k-points, spin-polarised, 3 steps): 14 min on 32 vCPUs (Intel Xeon).", "VASP, r²SCAN+U single point (12 atoms, 192 k-points, spin-polarised): 7.3 min on 16 vCPUs (Intel Xeon).", "VASP, r²SCAN+U single point with band energies (12 atoms, 192 k-points, bands at 108 k-points, spin-polarised): 21 min on 16 vCPUs (Intel Xeon).", "Together these used 15 vCPU-hours."]}}], "notes_on_the_results": {"notes": ["By their coarse meshes of k-points, the list's energies can be several meV off.", "The lowest orders that were compared lie within 1 meV per magnetic atom of each other, so in this method the crystal would order only below about 10 K, if at all, unless other pairs of spins couple more strongly.", "The magnetic order is undecided, since the lowest states are too close to rank with confidence. One of them has opposed spins and no net moment, and the values are for another.", "This is the lowest state found from seven collinear starts. The list's distances and energies, per U, are from rougher runs with fewer k-points, on the structure relaxed from parallel spins. With the full k-points, and relaxed only where that promised a gain, the best other state lies within 0.1 meV per U of it. The gap depends on the order: in r²SCAN+U and on the same k-points, another state, with opposed spins and no net moment, has a gap that is 0.08 eV wider. The list leaves out further states, from +0.1 up.", "The electrons with a U may settle in several states, and this is the lowest that a search found in this cell."]}}